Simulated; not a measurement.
{"formula": "Ca2AlSi", "space_group": "Amm2", "property": "plasma frequency and Fermi velocity", "method": {"name": "r²SCAN", "program": "The DFT code and BoltzTraP2 26.3.1", "known_error": "In our tests on 28 metals, its plasma frequencies missed the measured ones by 13% in the median and were mostly too high, most of all in the magnets Fe and FeSn, at 1.7 and 2.6 times the measured."}, "notes": ["BoltzTraP2 interpolated the bands from 335 irreducible k-points. The sums over the Fermi surface are at 300 K, without spin–orbit coupling. The plasma frequency is Drude's, unscreened. All electrons are taken to have one mean free path λ, which isn't calculated. Correlations that make electrons heavier are left out."], "values": {"plasma_frequency_eV": 2.58, "rms_fermi_velocity_1e5_m_per_s": 4.72, "resistivity_times_mean_free_path_1e-16_ohm_m2": 36.7, "lowest_plasma_frequency_eV": 1.42, "highest_plasma_frequency_eV": 3.84, "resistivity_times_mean_free_path_along_best_axis_1e-16_ohm_m2": 17.5, "resistivity_times_mean_free_path_along_worst_axis_1e-16_ohm_m2": 87.6}, "structure": {"cell": {"a": 4.129, "b": 4.505, "c": 11.193}, "sites": [["Ca", "2a", 0, 0, 0], ["Ca", "2b", 0.5, 0, 0.2833], ["Al", "2a", 0, 0, 0.702], ["Si", "2b", 0.5, 0, 0.5705]], "relaxed_in": "r²SCAN", "starting_structure": "a calculated one from the Open Quantum Materials Database"}, "ground_state": {"method": "r²SCAN", "program": "dft", "energy_above_hull_meV_per_atom": 21, "magnetic_order": "none"}, "notes_on_the_results": {"notes": ["The plasma frequency is 3.84 eV along b, 1.78 along a and 1.42 along c, with a root mean square of 2.58. On their own k-mesh, these sums have 0.30 states per eV and atom at the Fermi level.", "The resistivity times λ is 17.5 × 10⁻¹⁶ Ω m² along b, 76.5 along a and 87.6 along c, with a harmonic mean of 36.7."]}, "run_times": {"this_property": ["r²SCAN single point with band energies, 3 runs (4 atoms, 448 k-points): from 14 s (bands at 137 k-points) to 20 s (bands at 320 k-points) on 4 vCPUs (AMD EPYC), summing to 51 s.", "BoltzTraP2, band interpolation and Boltzmann transport, 2 runs (4 atoms, 3 bands): 3 s (137 irreducible k-points) and 3 s (335 irreducible k-points) on 4 vCPUs (Intel Xeon).", "Together these used 3.8 vCPU-minutes."]}}